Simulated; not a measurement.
{"formula": "VPd12Ga3", "space_group": "P4/mmm", "property": "orbital make-up of the electronic states", "method": {"name": "r²SCAN, with Löwdin's projections of the states", "program": "our DFT code", "known_error": "In our tests on 61 crystals, our DFT code and VASP agreed within 0.05 eV on a centre and 1 point on a share nine times in ten, but another choice of orbitals often changes a share by 10 to 60% of itself, and typically moves a centre by 0.1 eV, or by 0.3 for an early metal's d and 0.7 for a metal's p."}, "notes": ["Our DFT code projects the states on free atoms' orbitals, made orthogonal by Löwdin's method, and our own script averages over energy, so counts and shares are approximate.", "A shell's centre is the mean energy of the middle 80% of its filled states, over all its element's atoms, and its marks are the means around their 10% and 90% points. Its count includes its share of the bonds, so a formally empty shell has one too.", "Energies are from the Fermi level, and states are counted down to −12 eV, or −17 for V 3d, Ga 4s and Ga 4p. A shell may have gaps between its marks, so its centre is a mean and needn't be a level. Weight in a distant band can pull a mark far out, and the centre too.", "Densities of states are of both spins, and are converged to about 5%, except beside narrow peaks and in dips. Those at the Fermi level are averaged over about 0.1 eV, so beside a steep edge they take in its tail.", "The rest of the states lies in shells that aren't named, such as most elements' outer s, or in no orbital, as between the atoms. Most metals' empty p shells aren't projected on, so their neighbours' counts and shares take in part of that weight.", "The remaining notes are on the crystal's structure and ground state.", "r²SCAN can give a metal moments that are too large, or that the real one lacks, and can choose the wrong order."], "structure": {"cell": {"a": 3.875, "c": 15.566}, "sites": [["V", "1a", 0, 0, 0], ["Pd", "1c", 0.5, 0.5, 0], ["Pd", "1d", 0.5, 0.5, 0.5], ["Pd", "2h", 0.5, 0.5, 0.2477], ["Pd", "4i", 0, 0.5, 0.1222], ["Pd", "4i", 0, 0.5, 0.3743], ["Ga", "1b", 0, 0, 0.5], ["Ga", "2g", 0, 0, 0.2541]], "relaxed_in": "r²SCAN", "starting_structure": "a calculated one from the Alexandria database"}, "values": {"filled_shells": {"V 3d": {"electrons_per_atom": 3.6, "centre_eV": -2.07, "lower_mark_eV": -4.7, "upper_mark_eV": -0.3}, "Pd 4d": {"electrons_per_atom": 9.3, "centre_eV": -2.83, "lower_mark_eV": -4.8, "upper_mark_eV": -0.9}, "Ga 4s": {"electrons_per_atom": 1.2, "centre_eV": -6.38, "lower_mark_eV": -8.4, "upper_mark_eV": -0.7}, "Ga 4p": {"electrons_per_atom": 1.9, "centre_eV": -3.84, "lower_mark_eV": -5.8, "upper_mark_eV": -1.2}}, "states_at_the_fermi_level_per_eV_per_atom": 0.74, "mean_states_per_eV_per_atom_in_ranges_from_the_fermi_level": {"−1.5 to 0 eV": 1.16, "−0.3 to 0 eV": 0.97, "0 to 0.3 eV": 0.51, "0 to 1.5 eV": 0.4}, "shares_at_the_fermi_level_percent": {"Pd 4d": 70, "V 3d": 14, "Ga 4s": 4, "Ga 4p": 4, "the rest": 8}, "states_at_the_fermi_level_per_eV_per_atom_of_its_element": {"V 3d": 1.67, "Pd 4d": 0.69, "Ga 4s": 0.15, "Ga 4p": 0.15}}, "ground_state": {"method": "r²SCAN", "program": "our DFT code", "energy_above_hull_meV_per_atom": 31, "magnetic_order": "antiferromagnetic"}, "notes_on_the_results": {"notes": ["Within 1.5 eV of the Fermi level the density of states, per eV and atom and averaged over about 0.1 eV, is highest (1.80) at the lower end of that range. Within 1.5 eV of the Fermi level it is lowest (0.22) at +0.55 eV."]}, "run_times": {"this_property": ["Our DFT code, r²SCAN single point with density of states, 4 runs (32 atoms, 720-point k-mesh for the density of states, spin-polarised): from 2.1 min (147 k-points) to 4.3 min (400 k-points) on 16 vCPUs (AMD EPYC), summing to 12 min."]}}